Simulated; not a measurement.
{"formula": "Sr2GeTe4", "space_group": "P2_1/m", "property": "dielectric response", "method": {"name": "r²SCAN perturbation theory for the field, and r²SCAN+rVV10 finite displacements for the vibrations, at 0 K", "program": "dft", "known_error": "In our tests against measurements, in r²SCAN, electronic permittivities of main-group and closed-shell compounds were typically 4% too high (65 crystals)."}, "notes": ["In our tests on crystals that have gaps under 1.5 eV and no Pb or Bi, the electronic permittivity was up to 40% off.", "The indices and the reflectance, at normal incidence, hold well below the gap and above the vibrations, and the polarisability is by Clausius and Mossotti's relation. A single permittivity is a mean over directions, and the single index and the reflectance follow from the mean electronic permittivity. The principal indices are listed lowest first, and the birefringence is their spread.", "Tensors have x along a and y in the plane of a and b, and a Born tensor is that of the atom at its site's listed position, with a row for each direction of the field. An element's sites are numbered in the structure's order.", "The listed frequencies are harmonic, at Γ and transverse, with each degenerate set given once, and a negative one is imaginary. Stability away from Γ wasn't calculated.", "The values leave out spin–orbit coupling."], "caution": "Some of these results are doubtful; see the notes after them.", "structure": {"cell": {"a": 7.56, "b": 7.584, "c": 8.889, "beta": 107.17}, "sites": [["Sr", "2e", 0.2446, 0.25, 0.0644], ["Sr", "2e", 0.235, 0.25, 0.5556], ["Ge", "2e", 0.769, 0.25, 0.1909], ["Te", "2e", 0.5938, 0.25, 0.4004], ["Te", "2e", 0.5863, 0.25, 0.8956], ["Te", "4f", 0, 0.0083, 0.7506]], "relaxed_in": "r²SCAN+rVV10", "starting_structure": "a guess, made by putting other elements into a known structure and scaling its cell"}, "values": {"static_permittivity": null, "electronic_permittivity": 7.58, "ionic_permittivity": null, "refractive_index": 2.75, "principal_refractive_indices": [2.666, 2.73, 2.861], "birefringence": 0.195, "reflectance_below_the_gap": 0.218, "electronic_polarisability_Å3_per_formula_unit": 39.9, "static_permittivity_tensor": null, "electronic_permittivity_tensor": [[7.11, 0, -0.04], [0, 8.19, 0], [-0.04, 0, 7.45]], "born_charges_e": [{"site": "Sr1", "mean": 2.44, "tensor": [[2.82, 0, -0.19], [0, 2.42, 0], [0.09, 0, 2.08]]}, {"site": "Sr2", "mean": 2.88, "tensor": [[2.76, 0, 0.28], [0, 2.54, 0], [-0.02, 0, 3.33]]}, {"site": "Ge", "mean": 2.27, "tensor": [[2.12, 0, -0.25], [0, 1.8, 0], [-0.22, 0, 2.9]]}, {"site": "Te1", "mean": -2.29, "tensor": [[-2.93, 0, 0.6], [0, -1.57, 0], [0.96, 0, -2.37]]}, {"site": "Te2", "mean": -2.16, "tensor": [[-1.89, 0, -0.45], [0, -1.47, 0], [-0.83, 0, -3.12]]}, {"site": "Te3", "mean": -1.57, "tensor": [[-1.44, -0.31, 0], [0.16, -1.86, 0.07], [0.01, -0.13, -1.41]]}], "infrared_active_frequencies_cm-1": [-44, -18, 56, 61, 67, 71, 73, 86, 93, 100, 103, 115, 124, 136, 152, 227, 228, 238], "permittivity_that_each_adds": null, "other_optical_frequencies_cm-1": [-34, 21, 43, 46, 52, 56, 61, 70, 71, 76, 80, 97, 99, 104, 112, 119, 137, 151, 224, 230, 239], "highest_polar_longitudinal_frequency_cm-1": 246}, "ground_state": {"method": "r²SCAN+rVV10", "program": "dft", "energy_above_hull_meV_per_atom": 73, "magnetic_order": "none"}, "notes_on_the_results": {"notes": ["The least direct gap is only 0.66 eV in r²SCAN+rVV10, whose gaps are usually too narrow, so the electronic permittivity and the figures that grow with it may be too large. In our tests r²SCAN's ε∞ was 7% above measurement in GaAs, but 29% in Cu₂O, whose band edge has d states.", "The static permittivity is too unsure to count as a result. A vibration at Γ is imaginary, at 44i cm⁻¹, so in r²SCAN+rVV10 the crystal would distort, unless zero-point motion or heat holds it. The ions' response holds only at a minimum. Moving the atoms along the vibration at 44i cm⁻¹ would lower the space group to P2_1. From the electrons and the real vibrations alone, the static permittivity would be 10.7 along b, and from 11.9 to 12.8 in the plane of a and c, with a mean of 11.8. That leaves out a polar vibration that came out imaginary or at zero, so a real crystal's value may be far higher for a field along that vibration's dipole.", "The lowest optical vibration's kinetic energy is 68% Te and 32% Sr, and the highest one's 73% Ge and 25% Te.", "By site, the lowest vibration's kinetic energy is 35% Te2, 20% Sr2, 17% Te3, 16% Te1 and 12% Sr1.", "The structure's symmetry forbids piezoelectricity.", "The remaining notes are on the crystal's structure and ground state.", "Another structure of this formula, one built by analogy with a form of Sr₂GeSe₄, in space group Ama2, lies 39 meV per atom below the crystal.", "In r²SCAN+rVV10, a gap as narrow as this crystal's is often half the real one, or less."]}, "run_times": {"this_property": ["r²SCAN+rVV10 finite-difference Γ-point phonons with their ground state (14 atoms, 80 k-points): 5.1 min on 16 vCPUs (Intel Xeon).", "r²SCAN DFPT permittivity and Born charges with their ground state (14 atoms, 80 k-points, 252-point k-mesh for the density and further k-points of its own for the field's response): 13 min on 16 vCPUs (Intel Xeon).", "Together these used 4.7 vCPU-hours."]}}